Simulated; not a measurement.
{"formula": "RbLiTiI6", "space_group": "P312", "property": "Bader charges", "method": {"name": "r²SCAN+rVV10, with Bader's analysis of the density", "program": "our DFT code", "known_error": "In our tests on over 100 crystals, our DFT code's and VASP's mean charges of an element differed by 0.01 e in the median, and by about 0.3 e at most, in perchlorates, where our DFT code's match a calculation with all the electrons."}, "notes": ["A Bader charge is not an oxidation state: in a salt it's usually smaller, and in an alloy it also counts how the atoms share the space.", "Our own script averages the atoms' charges, and gives any maximum of the density on a bond between two like atoms of a non-metal or metalloid to those atoms.", "The values leave out spin–orbit coupling.", "The remaining notes are on the crystal's structure and ground state.", "The gap of a halide in r²SCAN+rVV10 is typically 25 to 35% too narrow, by our tests.", "With spin–orbit coupling a gap in r²SCAN+rVV10 is usually too narrow, so it needn't be nearer the real one than the gap without."], "values": {"mean_charges_e": {"Rb": 0.84, "Li": 0.9, "Ti": 1.76, "I": -0.58}, "mean_basin_volumes_Å3": {"Rb": 30.2, "Li": 4.0, "Ti": 10.5, "I": 51.3}}, "structure": {"cell": {"a": 7.375, "c": 7.851}, "sites": [["Rb", "1a", 0, 0, 0], ["Li", "1d", "1/3", "2/3", 0.5], ["Ti", "1f", "2/3", "1/3", 0.5], ["I", "6l", 0.3761, 0.0169, 0.7041]], "relaxed_in": "r²SCAN+rVV10", "starting_structure": "a calculated one from the Alexandria database"}, "ground_state": {"method": "r²SCAN+rVV10", "program": "our DFT code", "energy_above_hull_meV_per_atom": 60, "magnetic_order": "none"}, "notes_on_the_results": {"notes": ["The basins leave out 5% of the cell, where the density is under 0.001 electrons per bohr³."]}, "run_times": {"this_property": ["Our DFT code, r²SCAN+rVV10 single point with Bader charges (9 atoms, 5×5×5 k-mesh): 51 s on 4 vCPUs (Intel Xeon)."]}}